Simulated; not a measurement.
{"formula": "ZnRh2O4", "space_group": "Fd-3m", "property": "relaxed structure and formation energy", "method": {"name": "r²SCAN", "program": "dft", "known_error": "On oxides and halides in our tests, it missed measured formation enthalpies by 0.07 eV per atom and volumes by 1% on average. Its competing phases and elements may have used any of our builds. Put on one zero, their energies agreed within 0.13 meV per atom in nine of ten, but about one magnetic run in fifty ended in another state."}, "notes": ["A learned potential took the relaxation's first steps, and DFT finished it. No distortion of lower symmetry was looked for, except any that an order of spins or orbitals brings, so the crystal may be unstable against one.", "The hull is built from a list of measured and predicted phases of these elements, in the same method. Most of those were relaxed by a learned potential and then loosely by DFT, which in a few left the potential's cell as it was.", "In our tests the cohesive energies of 22 transition metals missed by 0.4 eV per atom on average, and a compound carries its elements' errors in proportion.", "The formation energy is relative to hcp Zn, fcc Rh and O₂ molecules.", "Our list of phases has no other structure of this formula, so none was compared.", "The gap of an oxide of Zn, Cd, In or tetravalent Sn in r²SCAN is often half the real one."], "structure": {"origin_choice": 2, "cell": {"a": 8.521}, "sites": [["Zn", "8a", 0.125, 0.125, 0.125], ["Rh", "16d", 0.5, 0.5, 0.5], ["O", "32e", 0.2599, 0.2599, 0.2599]], "relaxed_in": "r²SCAN", "before_relaxation": {"source": "a measured one from the Crystallography Open Database", "space_group": "Fd-3m", "origin_choice": 2, "cell": {"a": 8.54}, "sites": [["Zn", "8a", 0.125, 0.125, 0.125], ["Rh", "16d", 0.5, 0.5, 0.5], ["O", "32e", 0.255, 0.255, 0.255]]}}, "values": {"formation_energy_eV_per_atom": -1.145, "energy_above_hull_meV_per_atom": 0, "cohesive_energy_eV_per_atom": 4.53, "band_gap_eV": 1.38, "gap_is_direct": true, "least_direct_gap_eV": 1.38, "density_g_per_cm3": 7.2, "volume_Å3_per_atom": 11.05, "magnetic_order": "none", "dimensions_of_bonding": 3, "is_polar": false, "nearest_neighbours_Å": {"Zn–O": 1.99, "Rh–O": 2.05}, "neighbours": {"Zn": "4 O at 1.99 Å [ZnO₄ tetrahedron]", "Rh": "6 O at 2.05 Å [RhO₆ octahedron, angles 85 to 95°]", "O": "1 Zn at 1.99 Å and 3 Rh at 2.05 Å"}, "shortest_distances_of_other_pairs_Å": {"Rh–Rh": 3.01, "Zn–Rh": 3.53, "Zn–Zn": 3.69}, "lowest_mixture_of_other_formulas": [{"formula": "Zn3Rh3O8", "space_group": "R-3m", "share_of_atoms": 0.667, "formation_energy_eV_per_atom": -1.235, "structure_is_from": "Alexandria"}, {"formula": "Rh2O3", "space_group": "Pbcn", "share_of_atoms": 0.318, "formation_energy_eV_per_atom": -0.894, "structure_is_from": "the Materials Project"}, {"formula": "Rh", "share_of_atoms": 0.016}], "energy_above_that_mixture_meV_per_atom": -37}, "measured": ["Measured at an unlisted temperature: a = 8.540 Å (Zeitschrift für anorganische und allgemeine Chemie 253, 177, 1947; COD 1539064). Cells that old were often given in kX units, and so may be 0.2% too short. The relaxed volume is 0.7% smaller. In the measured cell, the relaxed fractional coordinates put every atom within 0.08 Å of its measured place. One Zn atom's 4 nearest O in the measured crystal lie at a mean of 1.92 Å, and in the relaxed one the same atoms lie at a mean of 1.99 Å. Either the calculation or the measurement may be at fault, since published coordinates are often much less sure than the cell.", "Measured: band gap 2.1 eV (normal spinel, approximate value, ligand-field gap).", "Measured: band gap 2.2 eV (spinel, approximate).", "Measured: optical gap 2.1 eV (absorption onset, p-type).", "Measured: volume 11.12 Å³/atom (diffraction)."], "notes_on_the_results": {"notes": ["Through its 4 O, Zn shares corners with 12 Rh. Through its 6 O, Rh shares edges with 6 Rh, and corners with 6 Zn.", "The relaxed crystal is itself among the listed phases, one from the Materials Project, and the Materials Project or the COD lists a sample in its space group.", "No moments survive from a start with parallel spins.", "The band gap is direct, at a point near k = (0.95, 0, 0). Here k is in the reciprocal axes of the conventional cell."]}, "run_times": {"relaxation_and_ground_state": ["r²SCAN single point, 2 runs (14 atoms): 6 s (4×4×4 k-mesh, spin-polarised) and 7 s (6×6×6 k-mesh) on 4 vCPUs (Intel Xeon).", "r²SCAN relaxation (14 atoms, 4×4×4 k-mesh, 4 steps): 10 s on 4 vCPUs (Intel Xeon).", "r²SCAN single point with band energies, 3 runs (14 atoms, 4×4×4 k-mesh): from 4 s to 8 s (both of those: bands at 17 k-points) on 4 vCPUs, summing to 18 s.", "Together these used 2.7 vCPU-minutes."]}}